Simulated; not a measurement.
{"formula": "Ba4Sb2SiS11", "space_group": "Cmc2_1", "property": "Mössbauer parameters", "of": {"nucleus": "121Sb"}, "method": {"name": "r²SCAN+rVV10", "program": "dft", "known_error": "In our tests its isomer shifts missed 16 measured ones by 0.5 mm/s on average, and its quadrupole couplings missed 83 measured ones of various elements, three of them Sb's, by 10% in the median."}, "notes": ["The parameters are for atoms at rest. Velocities are for the γ ray of 37.13 keV. The coupling is eQVzz, for the ground level's tabulated quadrupole moment Q of −543 mb (Stone, IAEA, INDC(NDS)-0833, 2021). A site's number counts its element's sites in the structure's order.", "The isomer shift is against InSb, from the density at the nucleus by a straight line that is fitted to the measured shifts of 16 sites. In our tests that line put InSb itself at +0.47 mm/s, and not at zero. How well it ranks similar crystals hasn't been tested.", "Spin–orbit coupling is left out, which can move the gradients at and beside Sb. In our tests it moved some heavy elements' by next to nothing, and Bi's in Bi₂Se₃ by over half.", "The remaining notes are on the crystal's structure and ground state.", "The gap in r²SCAN+rVV10 is typically 20 to 30% too narrow, by our tests."], "structure": {"cell": {"a": 9.096, "b": 24.619, "c": 8.381}, "sites": [["Ba", "8b", 0.2462, 0.0391, 0], ["Ba", "8b", 0.2479, 0.2906, 0.2609], ["Sb", "4a", 0, 0.1481, 0.3294], ["Sb", "4a", 0, 0.3565, 0.8244], ["Si", "4a", 0, 0.4207, 0.1677], ["S", "4a", 0, 0.024, 0.2773], ["S", "4a", 0, 0.0522, 0.6583], ["S", "4a", 0, 0.112, 0.8347], ["S", "4a", 0, 0.2325, 0.4834], ["S", "4a", 0, 0.271, 0.9639], ["S", "4a", 0, 0.3761, 0.3814], ["S", "4a", 0, 0.4966, 0.7394], ["S", "8b", 0.1853, 0.4014, 0.0228], ["S", "8b", 0.213, 0.1641, 0.155]], "relaxed_in": "r²SCAN+rVV10", "starting_structure": "a guess, made by putting other elements into another crystal's structure, and relaxing or resizing it with learned potentials"}, "values": {"sites": {"Sb1": {"isomer_shift_mm_per_s": -3.37, "quadrupole_coupling_mm_per_s": 9.68, "Vzz_1e21_V_per_m2": -22.1, "asymmetry": 0.07, "Vzz_axis": "at 63° to its shortest bond (to S)"}, "Sb2": {"isomer_shift_mm_per_s": -5.55, "quadrupole_coupling_mm_per_s": 12.58, "Vzz_1e21_V_per_m2": -28.7, "asymmetry": 0.12, "Vzz_axis": "at 18° to its shortest bond (to S)"}}, "mean_isomer_shift_mm_per_s": -4.46}, "ground_state": {"method": "r²SCAN+rVV10", "program": "dft", "energy_above_hull_meV_per_atom": 0, "magnetic_order": "none"}, "notes_on_the_results": {"notes": ["By Löwdin's projections, Sb1's valence shell holds 1.73 s and 2.51 p electrons, of which the p orbital along the axis of Vzz holds 1.01 electrons, and the two across it 0.75 each on average; Sb2's valence shell holds 1.82 s and 2.37 p electrons, of which the p orbital along the axis of Vzz holds 0.91 electrons, and the two across it 0.73 each on average. These counts move charge from anions to cations, so they compare only between sites with like neighbours, and to about 0.03 electron. In our tests such counts followed large changes of a gradient, but not always those of about 10%. In a few test crystals an s electron was worth about −19 mm/s of shift, and a p electron +1."]}, "run_times": {"this_property": ["r²SCAN+rVV10 single point with electric field gradients (36 atoms, 48 k-points): 52 s on 16 vCPUs (AMD EPYC).", "r²SCAN+rVV10 single point (36 atoms, 48 k-points): 47 s on 16 vCPUs (AMD EPYC).", "Together these used 26 vCPU-minutes."]}}